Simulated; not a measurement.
{"series": "A molecule parts over two of the surface's atoms (the etchant: HF; the proton's relay: none; the surface: bare bixbyite Y₂O₃(111); the atoms to which its halves are drawn: Y and O; the earlier steps' gas: HF)", "what_changes": "the number of earlier steps on that atom", "about": "These values are gathered from the members' own records, and the series may have further members that aren't given here. A pair of members is compared in the methods that have both. The methods disagree on it if two put it in opposite orders, each by more than any stated margin, and it's otherwise too close to tell if one is within that margin. Signs are counted likewise. A percentage is null where the mean size is within the margin. Agreement between methods doesn't show that they're right.", "quantities": [{"quantity": "the adsorption energy, in eV", "methods_and_checks": ["Plane-wave PAW DFT on slabs in VASP 6.6.1, with no zero-point terms. A learned potential proposed the structures, r²SCAN+rVV10 converged them, and any other method is a single point on those. This sort of step hasn't been checked against measurements. Where 17 saddles from the same search were set against experiments, mostly for small molecules on silicon and metals, r²SCAN+rVV10's energy from the gas was off by 0.38 eV on average (70% of their mean size), and too low in 16. These checks, and any counts of repeated searches, are from calculations in our DFT code, another code. The quickest 26 of 28 steps that were searched afresh in both codes had the same sort of outcome, though in one a search found only a part of the path. Their r²SCAN+rVV10 barriers and other energies differed by a mean 0.018 eV (under 2%), and by at most 0.05 eV but for two reaction energies (0.13 and 0.28 eV), whose searches probably found different products. The other 2 weren't compared. RPBE has no dispersion term, so can put a state that dispersion binds, as it does a large adsorbed molecule, far too high. The methods' agreement is therefore also counted without it."], "members": [{"member": "1", "r²SCAN+rVV10": -1.2, "HSE06-D3(BJ)": -1.19, "rev-vdW-DF2": -1.1, "RPBE": -0.76}, {"member": "2", "note": "Its own record lists a doubt. Its path starts with one bond already parted, for which no saddle was located. Its path starts after some of the surface's atoms have changed their bonds, whose barrier wasn't calculated. In its path's product the new halogen lies nearer to a second cation, Y56.", "r²SCAN+rVV10": -1.1, "HSE06-D3(BJ)": -1.09, "rev-vdW-DF2": -1.0, "RPBE": -0.67}], "agreement": {"margin": 0.03, "all methods but RPBE": {"on_each_member's_sign": {"agree": 2, "disagree": 0}, "on_each_pair's_order": {"agree": 1, "disagree": 0}}, "all methods": {"on_each_member's_sign": {"agree": 2, "disagree": 0}, "on_each_pair's_order": {"agree": 1, "disagree": 0}}, "HSE06-D3(BJ) against r²SCAN+rVV10": {"on_each_member's_sign": {"agree": 2, "disagree": 0}, "on_each_pair's_order": {"agree": 1, "disagree": 0}, "mean_difference": 0.01, "mean_absolute_difference_as_percent_of_the_mean_size": 0.9, "mean_absolute_difference_in_changes_between_members_as_percent_of_their_mean_size": 0.0}, "rev-vdW-DF2 against r²SCAN+rVV10": {"on_each_member's_sign": {"agree": 2, "disagree": 0}, "on_each_pair's_order": {"agree": 1, "disagree": 0}, "mean_difference": 0.1, "mean_absolute_difference_as_percent_of_the_mean_size": 8.7, "mean_absolute_difference_in_changes_between_members_as_percent_of_their_mean_size": 0.0}, "RPBE against r²SCAN+rVV10": {"on_each_member's_sign": {"agree": 2, "disagree": 0}, "on_each_pair's_order": {"agree": 1, "disagree": 0}, "mean_difference": 0.435, "mean_absolute_difference_as_percent_of_the_mean_size": 37.8, "mean_absolute_difference_in_changes_between_members_as_percent_of_their_mean_size": 10.0}}}, {"quantity": "the reaction energy, in eV", "methods_and_checks": ["Plane-wave PAW DFT on slabs in VASP 6.6.1, with no zero-point terms. A learned potential proposed the structures, r²SCAN+rVV10 converged them, and any other method is a single point on those. This sort of step hasn't been checked against measurements. Where 17 saddles from the same search were set against experiments, mostly for small molecules on silicon and metals, r²SCAN+rVV10's energy from the gas was off by 0.38 eV on average (70% of their mean size), and too low in 16. These checks, and any counts of repeated searches, are from calculations in our DFT code, another code. The quickest 26 of 28 steps that were searched afresh in both codes had the same sort of outcome, though in one a search found only a part of the path. Their r²SCAN+rVV10 barriers and other energies differed by a mean 0.018 eV (under 2%), and by at most 0.05 eV but for two reaction energies (0.13 and 0.28 eV), whose searches probably found different products. The other 2 weren't compared. RPBE has no dispersion term, so can put a state that dispersion binds, as it does a large adsorbed molecule, far too high. The methods' agreement is therefore also counted without it."], "members": [{"member": "1", "note": "Its path ends as *YF–F + H (on 1 O).", "r²SCAN+rVV10": -1.79, "HSE06-D3(BJ)": -1.74, "rev-vdW-DF2": -1.61, "RPBE": -1.25}, {"member": "2", "note": "Its own record lists a doubt. Its path starts after some of the surface's atoms have changed their bonds, whose barrier wasn't calculated. It's to the lowest product found, which is at another bond or site than the path. The lowest product also has Y99–F123 and Y106–F123 formed, which its energy includes. In the lowest product H126 lies 2.0 Å under Y103, where it may not get directly from the gas.", "r²SCAN+rVV10": -1.26, "HSE06-D3(BJ)": -1.08, "rev-vdW-DF2": -1.06, "RPBE": -0.65}], "agreement": {"margin": 0.03, "all methods but RPBE": {"on_each_member's_sign": {"agree": 2, "disagree": 0}, "on_each_pair's_order": {"agree": 1, "disagree": 0}}, "all methods": {"on_each_member's_sign": {"agree": 2, "disagree": 0}, "on_each_pair's_order": {"agree": 1, "disagree": 0}}, "HSE06-D3(BJ) against r²SCAN+rVV10": {"on_each_member's_sign": {"agree": 2, "disagree": 0}, "on_each_pair's_order": {"agree": 1, "disagree": 0}, "mean_difference": 0.115, "mean_absolute_difference_as_percent_of_the_mean_size": 7.5, "mean_absolute_difference_in_changes_between_members_as_percent_of_their_mean_size": 24.5}, "rev-vdW-DF2 against r²SCAN+rVV10": {"on_each_member's_sign": {"agree": 2, "disagree": 0}, "on_each_pair's_order": {"agree": 1, "disagree": 0}, "mean_difference": 0.19, "mean_absolute_difference_as_percent_of_the_mean_size": 12.5, "mean_absolute_difference_in_changes_between_members_as_percent_of_their_mean_size": 3.8}, "RPBE against r²SCAN+rVV10": {"on_each_member's_sign": {"agree": 2, "disagree": 0}, "on_each_pair's_order": {"agree": 1, "disagree": 0}, "mean_difference": 0.575, "mean_absolute_difference_as_percent_of_the_mean_size": 37.7, "mean_absolute_difference_in_changes_between_members_as_percent_of_their_mean_size": 13.2}}}]}